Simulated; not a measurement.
{"formula": "TlAc2CoO6", "space_group": "P4mm", "property": "effective masses", "method": {"name": "r²SCAN+U without spin–orbit coupling or phonons, as the bare bands' conductivity masses, averaged over each edge's carriers at 300 K", "program": "The DFT code and BoltzTraP2 26.3.1", "known_error": "We have no test on magnets, whose masses depend strongly on the functional and the U."}, "notes": ["A carrier's mass is the harmonic mean over directions.", "The distance to the next band is the least at one k-point, among the states within 0.1 eV of the edge.", "The moments are held in their order, which a real crystal may have lost at 300 K. Another order, even of nearly the same energy, can halve or double a heavy mass.", "These masses can depend strongly on the U, and with the same U two codes differed by a quarter in one of our tests. Real carriers in such a crystal may hop as small polarons, which are left out.", "The remaining notes are on the crystal's structure and ground state.", "In our tests on oxides, the gap in r²SCAN with a U missed measured ones by 0.5 eV on average, and was about as often too wide as too narrow.", "r²SCAN+U can choose the wrong magnetic order, or give one to a crystal that really has none."], "values": {"electron_mass_mₑ": 1.5, "electron_masses_by_direction_mₑ": {"in the ab plane": 1.6, "along c": 1.3}, "electron_density_of_states_mass_mₑ": 1.3, "effective_density_of_conduction_states_at_300_K_per_cm3": 3.6e+19, "distance_to_the_next_conduction_band_of_its_spin_eV": 0.28, "hole_mass_mₑ": 1.9, "hole_masses_by_direction_mₑ": {"in the ab plane": 1.3, "along c": 24}, "hole_density_of_states_mass_mₑ": 2.8, "effective_density_of_valence_states_at_300_K_per_cm3": 1.2e+20, "distance_to_the_next_valence_band_of_its_spin_eV": 0.6}, "structure": {"cell": {"a": 5.626, "c": 4.879}, "sites": [["Tl", "1a", 0, 0, 0], ["Co", "1b", 0.5, 0.5, -0.0004], ["Ac", "2c", 0.5, 0, 0.4486], ["O", "1a", 0, 0, 0.5624], ["O", "1b", 0.5, 0.5, 0.633], ["O", "4d", 0.2647, 0.2647, 0.1392]], "relaxed_in": "r²SCAN+U (U = 2.3 eV on Co)", "starting_structure": "a calculated one from the Alexandria database"}, "ground_state": {"method": "r²SCAN+U", "program": "dft", "energy_above_hull_meV_per_atom": 126, "magnetic_order": "antiferromagnetic", "kind_of_order_is_decided_in_this_method": false}, "notes_on_the_results": {"notes": ["The magnetic cell is twice as large as the crystal's primitive cell. That folds the bands, so the next band can be the same one, brought from another wavevector."]}, "run_times": {"this_property": ["r²SCAN+U single point with band energies, 5 runs (20 atoms, 128 k-points, spin-polarised): from 59 s (bands at 27 k-points) to 6.7 min (bands at 320 k-points) on 16 vCPUs (Intel Xeon), summing to 16 min.", "BoltzTraP2, band interpolation and Boltzmann transport (20 atoms, 8 bands, 235 irreducible k-points): 3 s on 4 vCPUs (AMD EPYC).", "Together these used 4.4 vCPU-hours."]}}